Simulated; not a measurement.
{"formula": "Y4AsPTe2", "space_group": "P2/m", "property": "orbital make-up of the electronic states", "method": {"name": "r²SCAN+rVV10, with Löwdin's projections of the states", "program": "our DFT code", "known_error": "In our tests on 61 crystals, our DFT code and VASP agreed within 0.05 eV on a centre and 1 point on a share nine times in ten, but another choice of orbitals often changes a share by 10 to 60% of itself, and typically moves a centre by 0.1 eV, or by 0.3 for an early metal's d and 0.7 for a metal's p."}, "notes": ["Our DFT code projects the states on free atoms' orbitals, made orthogonal by Löwdin's method, and our own script averages over energy, so counts and shares are approximate.", "A shell's centre is the mean energy of the middle 80% of its filled states, over all its element's atoms, and its marks are the means around their 10% and 90% points. Its count includes its share of the bonds, so a formally empty shell has one too.", "Energies are from the Fermi level, and states are counted down to −17 eV. A shell may have gaps between its marks, so its centre is a mean and needn't be a level. Weight in a distant band can pull a mark far out, and the centre too.", "Densities of states are of both spins, and are converged to about 5%, except beside narrow peaks and in dips. Those at the Fermi level are averaged over about 0.1 eV, so beside a steep edge they take in its tail.", "The rest of the states lies in shells that aren't named, such as most elements' outer s, or in no orbital, as between the atoms. Most metals' empty p shells aren't projected on, so their neighbours' counts and shares take in part of that weight.", "The d shell of Y is wide enough to take in part of the neighbours' states, so its weight in the filled states and at the Fermi level can be too high.", "These states are calculated without spin–orbit coupling, which would split Te 5p."], "structure": {"cell": {"a": 7.185, "b": 4.147, "c": 7.424, "beta": 108.87}, "sites": [["Y", "2m", 0.2675, 0, 0.7869], ["Y", "2n", 0.2438, 0.5, 0.2155], ["As", "1a", 0, 0, 0], ["P", "1e", 0.5, 0.5, 0], ["Te", "1f", 0, 0.5, 0.5], ["Te", "1g", 0.5, 0, 0.5]], "relaxed_in": "r²SCAN+rVV10", "starting_structure": "a calculated one from the Alexandria database"}, "values": {"filled_shells": {"Y 4d": {"electrons_per_atom": 2.1, "centre_eV": null, "lower_mark_eV": null, "upper_mark_eV": -0.4}, "As 4s": {"electrons_per_atom": 1.5, "centre_eV": -11.4, "lower_mark_eV": -11.6, "upper_mark_eV": -11.0}, "As 4p": {"electrons_per_atom": 3.9, "centre_eV": -3.29, "lower_mark_eV": -4.7, "upper_mark_eV": -2.5}, "P 3p": {"electrons_per_atom": 4.0, "centre_eV": -3.41, "lower_mark_eV": -4.7, "upper_mark_eV": -2.7}, "Te 5s": {"electrons_per_atom": 1.6, "centre_eV": -12.4, "lower_mark_eV": -12.8, "upper_mark_eV": -11.8}, "Te 5p": {"electrons_per_atom": 4.6, "centre_eV": -4.01, "lower_mark_eV": -5.3, "upper_mark_eV": -2.6}}, "states_at_the_fermi_level_per_eV_per_atom": 0.38, "mean_states_per_eV_per_atom_in_ranges_from_the_fermi_level": {"−1.5 to 0 eV": 0.17, "−0.3 to 0 eV": 0.37, "0 to 0.3 eV": 0.35, "0 to 1.5 eV": 0.47}, "shares_at_the_fermi_level_percent": {"Y 4d": 84, "Te 5p": 6, "As 4p": 2, "P 3p": 2, "the rest": 6}, "states_at_the_fermi_level_per_eV_per_atom_of_its_element": {"Y 4d": 0.64, "As 4s": 0.004, "As 4p": 0.073, "P 3p": 0.064, "Te 5s": 0.004, "Te 5p": 0.09}}, "ground_state": {"method": "r²SCAN+rVV10", "program": "our DFT code", "energy_above_hull_meV_per_atom": 15, "magnetic_order": "none"}, "notes_on_the_results": {"notes": ["Part of Y 4d lies far down, among the s bands, which pull its lower mark down to −9.2 eV, and can pull its centre too, which comes out at −3.46 eV, so neither is given as a value.", "Within 1.5 eV of the Fermi level the density of states, per eV and atom and averaged over about 0.1 eV, is highest (0.70) at the upper end of that range. Within 1.5 eV of the Fermi level it is lowest (0.005) at −1.40 eV."]}, "run_times": {"this_property": ["Our DFT code, r²SCAN+rVV10 single point with density of states (8 atoms, 270 k-points, 1,600-point k-mesh for the density of states): 36 s on 16 vCPUs (AMD EPYC)."]}}